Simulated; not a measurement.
{"formula": "Ag3CuS2", "space_group": "I4_1/amd", "property": "relaxed structure and ground state", "method": {"name": "PBE", "program": "dft", "in_general": "The crystal is relaxed with density functional theory in a plane-wave PAW code, using PBE, a GGA functional, with spin. DFT starts from a learned potential's guess (PET-MAD or PET-OMat) where that lies near the starting structure, and from the starting structure too where the guess goes far. A few collinear magnetic orders are tried wherever a moment survives, and the relaxation keeps the starting symmetry unless such an order lowers it. All this is at 0 K, for perfectly ordered crystals, without zero-point energy, spin–orbit coupling, a Hubbard U or long-range dispersion forces."}, "values": {"volume_Å3_per_atom": 19.25, "density_g_per_cm3": 6.49, "formation_energy_eV_per_atom": -0.053, "band_gap_eV": 0.23, "least_direct_gap_eV": 0.23, "magnetic_order": "none"}, "structure": {"origin_choice": 2, "cell": {"a": 8.905, "c": 11.651}, "sites": [["Ag", "8c", 0, 0, 0], ["Ag", "16g", 0.3129, 0.5629, 0.875], ["Cu", "8e", 0, 0.25, 0.2226], ["S", "16h", 0, 0.0058, 0.2136]], "relaxed_in": "PBE", "starting_structure": "a measured one from the Crystallography Open Database", "before_relaxation": {"space_group": "I4_1/amd", "origin_choice": 2, "cell": {"a": 8.671, "c": 11.757}, "sites": [["Ag", "8c", 0, 0, 0], ["Ag", "16g", 0.3119, 0.5619, 0.875], ["Cu", "8e", 0, 0.25, 0.2153], ["S", "16h", 0, 0.001, 0.2125]]}}, "measured": ["Measured at an unlisted temperature: a = 8.671 Å and c = 11.757 Å (Baker et al., Australian Journal of Chemistry, 1992; COD 9012598). The relaxed volume is 4.5% larger. In the measured cell, the relaxed fractional coordinates put every atom within 0.09 Å of its measured place."], "notes_on_the_results": {"notes": ["Relaxed Ag₃CuS₂: space group I4_1/amd, 24 atoms in the primitive cell, 19.25 Å³ per atom, 6.49 g/cm³", "Neighbours: Ag1 has 6 S (2 at 2.49 and 4 at 3.21 Å, the nearest two 180° apart) and 4 Ag at 3.19 Å. Ag2 has 4 S (2 at 2.56 and 2 at 3.02 Å, the nearest two 143° apart), 2 Cu at 2.95 Å and 6 Ag (2 at 3.12, 2 at 3.19 and 2 at 3.33 Å). Cu has 2 S at 2.18 Å (174° apart) and 4 Ag at 2.95 Å. S has 1 Cu at 2.18 Å and 7 Ag (3 at 2.49 to 2.56 and 4 at 3.02 to 3.21 Å). The shortest Cu–Cu distance is 3.55 Å.", "Formation energy: −0.053 eV per atom, from fcc Ag (space group Fm-3m), fcc Cu (space group Fm-3m) and orthorhombic S₈ (space group Fddd).", "Magnetism: no moments survive from a start with parallel spins.", "Band gap (PBE): 0.23 eV, direct, at Γ."]}, "run_times": {"this_calculation": ["PBE single point, 5 runs (24 atoms): from 12 s (3×3×3 k-mesh, spin-polarised) to 44 s (128 k-points) on 4 vCPUs, summing to 2.0 min.", "PBE relaxation (24 atoms, 75 k-points, 8 steps): 11 s on 16 vCPUs (AMD EPYC).", "PBE single point with band energies (24 atoms, 75 k-points, bands at 59 k-points): 12 s on 16 vCPUs (AMD EPYC).", "PBE single point with band energies (24 atoms, 75 k-points, bands at 3 k-points): 21 s on 4 vCPUs (Intel Xeon).", "Together these used 16 vCPU-minutes."]}}